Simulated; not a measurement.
{"formula": "Li2CN2", "space_group": "I4/mmm", "property": "point defect", "of": {"defect": "O on N's site"}, "method": {"name": "DD-RSH-CAM supercell at one k-point, with the atoms held where r²SCAN left them after a search in PBEsol, and corrected for its size", "program": "VASP 6.6.1, with our DFT code for the band gap and the permittivities, and pydefect 0.10.1 for the correction", "known_error": "Seventeen donors' levels were 0.19 eV from measured ones on average, but the six deeper than 0.1 eV were 0.4 off and the worst 1.7."}, "notes": ["Charges from +1 to −1 were calculated, in a supercell of 80 atoms whose images lie 10.3 Å apart. There, at one mean-value k-point, away from Γ, VASP relaxed ten defect structures with PBEsol, and then, with r²SCAN, the best at each charge that the defect held. A relaxation stops, often at its first step in the second functional, once it is predicted to gain under 4 meV more in the first or 8 meV in the second, and that gain is counted. One that runs out of steps may have up to 50 meV left. The size correction (after Kumagai and Oba) uses a static permittivity of 4.0 to 7.0 by axis.", "Only the nearest neighbours are listed, so longer bonds may be left out.", "The remaining notes are on the crystal's structure and ground state.", "The gap in r²SCAN is typically 20 to 30% too narrow, by our tests."], "caution": "Some of these results are doubtful; see the notes after them.", "values": {"host_band_gap_eV": 6.9, "stable_charges": [1, 0, -1], "transition_levels": [{"charges": "+1/0", "above_valence_band_eV": 4.46, "below_conduction_band_eV": 2.44}, {"charges": "0/-1", "above_valence_band_eV": 5.15, "below_conduction_band_eV": 1.75}]}, "structure": {"cell": {"a": 3.656, "c": 8.705}, "sites": [["Li", "4d", 0, 0.5, 0.25], ["C", "2a", 0, 0, 0], ["N", "4e", 0, 0, 0.141]], "relaxed_in": "r²SCAN", "starting_structure": "a measured one from the Crystallography Open Database"}, "ground_state": {"method": "r²SCAN", "program": "our DFT code", "energy_above_hull_meV_per_atom": 0, "magnetic_order": "none"}, "notes_on_the_results": {"notes": ["VASP then ran DD-RSH-CAM on three of the defect's structures and on the perfect cell, with the atoms held. Those are the states that were stable in r²SCAN or might become so, and the hybrid hasn't tested any other charge. The valence-band top is the perfect cell's highest level, moved by r²SCAN's step from its k-point to the true top, and the gap of 6.9 eV is DD-RSH-CAM's by our DFT code. DD-RSH-CAM's share of exact exchange falls from 100% at short range to 38% at long range, which is the inverse of the crystal's electronic permittivity, and is half way between at 0.4 Å.", "As the Fermi level rises through the gap, the defect's charge goes from +1 to 0, then −1. (+1/0) lies 4.46 eV above the valence-band top and 2.44 eV below the conduction-band bottom. (0/−1) lies 5.15 eV above the valence-band top and 1.75 eV below the conduction-band bottom.", "Counting from the valence-band top, the study from r²SCAN's energies, in HSE06's gap of 4.9 eV, has (+1/0) at 2.88 eV; (0/−1) at 3.58 eV. That puts (+1/0) 2.01 eV and (0/−1) 1.31 eV below HSE06's conduction-band bottom.", "At a charge of +1, it has 1 C at 1.22 Å, where N had 1 C at 1.23 Å. At a charge of 0, with one unpaired electron and 92% of the atoms' spin on one C, one N and one O, it has 1 C at 1.32 Å and 4 Li at 2.02 to 2.06 Å, where N had 1 C at 1.23 Å and 4 Li at 2.06 Å. At a charge of −1, it has 1 C at 1.41 Å and 4 Li at 1.90 to 1.98 Å, where N had 1 C at 1.23 Å and 4 Li at 2.06 Å.", "At a charge of +1, DD-RSH-CAM leaves a force of 1.6 eV/Å, net of any in the perfect cell, on an atom, so that state might gain up to some tenths of an eV by relaxing.", "The remaining notes are on the crystal's structure and ground state.", "Learned potentials relaxed some other structures of this formula and put them higher, and DFT didn't calculate them, so one may still be lower."]}, "run_times": {"this_property": ["Our DFT code, r²SCAN DFPT permittivity and Born charges with their ground state (5 atoms, 147 k-points, further k-points of its own for the field's response): 6 s on 4 vCPUs (AMD EPYC).", "Our DFT code, RPA@r²SCAN dielectric matrix at one q-point with its ground state (5 atoms, 9 k-points, 522 empty bands, 150 eV screening cutoff): 4 s on 4 vCPUs (AMD EPYC).", "Our DFT code, DD-RSH-CAM single point (5 atoms, 75 k-points): 6 s on 16 vCPUs (AMD EPYC).", "Our DFT code, DD-RSH-CAM's screened stand-in single point with band energies (5 atoms, 75 k-points, bands at 1 k-point): 11 s on 16 vCPUs (AMD EPYC).", "Our DFT code, r²SCAN single point (5 atoms, 147 k-points): 4 s on 4 vCPUs (AMD EPYC).", "Our DFT code, HSE06 single point with band energies (5 atoms, 75 k-points, bands at 1 k-point): 4 s on 16 vCPUs (AMD EPYC).", "Our DFT code, r²SCAN single point with band energies (5 atoms, 432 k-points, bands at 4 k-points): 5 s on 4 vCPUs (AMD EPYC).", "Our DFT code, r²SCAN DFPT Γ-point phonons, permittivity and Born charges with their ground state (5 atoms, 147 k-points, further k-points of its own for the field's response): 12 s on 4 vCPUs (AMD EPYC).", "pydefect, finite-size charge corrections, 11 runs: 3 to 4 s each on 4 vCPUs (AMD EPYC), summing to 36 s.", "Its runs, timed or not, include those on the perfect crystal, and the semilocal search for the defect's structures."]}}